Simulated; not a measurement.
{"formula": "SrRu2Ga2C", "space_group": "P4/mmm", "property": "Mössbauer parameters", "of": {"nucleus": "99Ru"}, "method": {"name": "r²SCAN", "program": "dft", "known_error": "In our tests its isomer shifts missed 11 measured ones by 0.06 mm/s on average, of a range of 1.9."}, "notes": ["The parameters are for atoms at rest. Velocities are for the γ ray of 89.4 keV. The coupling is eQVzz, for the excited level's tabulated quadrupole moment Q of +231 mb (Stone, IAEA, INDC(NDS)-0833, 2021).", "The isomer shift is against Ru metal, from the density at the nucleus by a straight line that is fitted to the measured shifts of 11 sites. Four of those are complex ions, which we calculated in salts of our own choice. We haven't compared this nucleus's calculated couplings with measured ones."], "structure": {"cell": {"a": 4.1, "c": 5.77}, "sites": [["Sr", "1a", 0, 0, 0], ["Ru", "2e", 0, 0.5, 0.5], ["Ga", "2h", 0.5, 0.5, 0.2282], ["C", "1b", 0, 0, 0.5]], "relaxed_in": "r²SCAN", "starting_structure": "a calculated one, made by putting other elements into a structure from the Materials Project or the Crystallography Open Database and relaxing it with the learned potential PET-OMat"}, "values": {"sites": {"Ru": {"isomer_shift_mm_per_s": -0.37, "quadrupole_coupling_mm_per_s": -0.37, "Vzz_1e21_V_per_m2": -4.72, "asymmetry": 0.7, "Vzz_axis": "at right angles to c (towards a neighbouring C)"}}}, "ground_state": {"method": "r²SCAN", "program": "dft", "energy_above_hull_meV_per_atom": 0, "magnetic_order": "none"}, "notes_on_the_results": {"notes": ["By Löwdin's projections, Ru's d orbitals hold 7.27 electrons, and dxy + dx²−y² − (dxz + dyz)/2 − dz² is +0.52, with z along the axis of Vzz. These counts move charge from anions to cations, so they compare only between sites with like neighbours, and to about 0.03 electron. A positive imbalance makes Vzz more positive, but uneven p orbitals, which aren't counted, often outweigh it."]}, "run_times": {"this_property": ["r²SCAN single point with electric field gradients (6 atoms, 3,920 k-points): 11 s on 16 vCPUs (AMD EPYC).", "r²SCAN single point with electric field gradients (6 atoms, 1,936 k-points): 15 s on 4 vCPUs (AMD EPYC).", "r²SCAN single point (6 atoms, 864 k-points): 13 s on 4 vCPUs (AMD EPYC).", "Together these used 4.8 vCPU-minutes."]}}